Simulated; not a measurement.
{"formula": "BaTe", "space_group": "Fm-3m", "property": "relaxed structure and ground state", "method": {"name": "r²SCAN-L", "program": "VASP 6.6.1", "in_general": "The crystal is relaxed with density functional theory in VASP, a plane-wave PAW code, using r²SCAN-L, a meta-GGA functional that takes the density's Laplacian in place of the orbitals' kinetic energy, with spin. DFT starts from a learned potential's guess (PET-MAD or PET-OMat) where that lies near the starting structure, and from the starting structure too where the guess goes far. A few collinear magnetic orders are tried wherever a moment survives, and the relaxation keeps the starting symmetry unless such an order lowers it. All this is at 0 K, for perfectly ordered crystals, without zero-point energy, spin–orbit coupling, a Hubbard U or long-range dispersion forces. VASP gives the energies, forces and stresses, and our own optimiser moves the atoms and the cell, with the stress corrected for the finite cutoff. With moments it converges badly in VASP at these settings. In our tests on 16 small magnets a tenth of its runs failed, and only four crystals had a result after four or more hours on 16 CPUs. Four elements that it doesn't take here converged in it to energies that seem too low by over 0.1 eV per atom, and a compound could do the same.", "caveats": ["Spin–orbit coupling, which is left out, may narrow this gap. In our tests on 257 tellurides, pooled over methods from PBE and r²SCAN to hybrids and G₀W₀, it took 0.2 eV off the gap in the median, and up to 0.6.", "In our tests this functional took one or more elements, which it isn't run on, to energies that seem too low by over 0.1 eV per atom. A compound could do the same."]}, "structure": {"cell": {"a": 7.031}, "sites": [["Ba", "4a", 0, 0, 0], ["Te", "4b", 0.5, 0.5, 0.5]], "relaxed_in": "r²SCAN-L", "starting_structure": "a measured one from the Crystallography Open Database", "before_relaxation": {"space_group": "Fm-3m", "cell": {"a": 6.986}, "sites": [["Ba", "4a", 0, 0, 0], ["Te", "4b", 0.5, 0.5, 0.5]]}}, "values": {"volume_Å3_per_atom": 43.45, "density_g_per_cm3": 5.06, "formation_energy_eV_per_atom": -2.044, "band_gap_eV": 1.89, "least_direct_gap_eV": 2.24, "magnetic_order": "none"}, "measured": ["Measured at an unlisted temperature: a = 6.986 Å (Wyckoff, Crystal Structures, volume 1, 1963; COD 9008602). The relaxed volume is 1.9% larger."], "notes_on_the_results": {"notes": ["Relaxed BaTe: space group Fm-3m, 2 atoms in the primitive cell, 43.45 Å³ per atom, 5.06 g/cm³", "Neighbours: Ba has 6 Te at 3.52 Å [BaTe₆ octahedron]. Te has 6 Ba at 3.52 Å.", "Formation energy: −2.044 eV per atom, from bcc Ba (space group Im-3m) and trigonal Te (space group P3_121).", "Magnetism: no moments survive from a start with parallel spins.", "Band gap (r²SCAN-L): 1.89 eV, indirect, from Γ to X. The least direct gap is 2.24 eV, at X. Spin–orbit coupling, which is left out, may narrow this gap. In our tests on 257 tellurides, pooled over methods from PBE and r²SCAN to hybrids and G₀W₀, it took 0.2 eV off the gap in the median, and up to 0.6."]}, "run_times": {"this_calculation": ["VASP, r²SCAN-L single point (2 atoms, 4×4×4 k-mesh, spin-polarised, light settings): 45 s on 4 vCPUs (AMD EPYC).", "The learned potential PET-OMat, finite-difference Hessian to precondition DFT's relaxation, 2 runs (2 atoms): 6 to 12 s each on 4 vCPUs (AMD EPYC).", "VASP, r²SCAN-L relaxation, 2 runs (2 atoms, 3 steps): 5.7 min (6×6×6 k-mesh) and 7.4 min (4×4×4 k-mesh) on 4 vCPUs (AMD EPYC).", "VASP, r²SCAN-L single point with band energies (2 atoms, 5×5×5 k-mesh, bands at 65 k-points): 92 s on 4 vCPUs (AMD EPYC).", "Together these used 63 vCPU-minutes."]}}